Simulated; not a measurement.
{"formula": "Pd2CuP", "space_group": "Pnma", "property": "optical response and colour of a metal", "method": {"name": "r²SCAN", "program": "dft", "known_error": "In our tests on 21 metals, its reflectance near 633 nm missed the measured one by 4 percentage points in the median, but by 19 to 28 in copper, TiN and AuAl₂, and in an earlier test by 38 in VN."}, "notes": ["The spectrum is that of independent particles, without local fields or spin–orbit coupling. The free electrons' damping isn't calculated, but taken as 0.1 eV. The transitions between bands are smeared by 0.1 eV, and their lifetimes, which would smooth peaks and dips, are left out.", "A reflectance is a flat surface's at normal incidence, and the colour is that of its mirror reflection in daylight. They and ε are means over polarisations. The film is free-standing and has that mean ε, and the sunlight is AM1.5G. The sphere is far smaller than the wavelength, and a value for a range is a mean over photon energy.", "r²SCAN puts the filled d bands of Cu too high, so any transitions from them begin too low, in a true metal by some tenths of an eV.", "The lowest plasmon is taken as the first energy at which ε₁ rises through zero with an ε₂ under 2, or under 5 if that zero is sharp. The strongest peak of energy loss can lie far higher. Over 8 eV ε₁ often grazes zero, so the plasmon can be many eV wide, and another zero could have counted. Its energy hasn't been tested against measurement."], "structure": {"cell": {"a": 6.05, "b": 7.184, "c": 5.154}, "sites": [["Pd", "8d", 0.1633, 0.0557, 0.1803], ["Cu", "4c", 0.001, 0.25, 0.591], ["P", "4c", 0.3726, 0.25, 0.4835]], "relaxed_in": "r²SCAN", "starting_structure": "a calculated one from the Alexandria database"}, "values": {"unscreened_plasma_energy_of_free_electrons_eV": 3.67, "least_unscreened_plasma_energy_over_polarisations_eV": 3.1, "polarisation_of_plasmon_and_onset": "along a", "lowest_plasmon_eV": 16.75, "interband_onset_eV": null, "reflectance_percent": {"450 nm": 46, "550 nm": 47, "633 nm": 52, "650 nm": 53}, "permittivity_at_633_nm": {"ε1": -2.2, "ε2": 14}, "interband_ε2": {"0.5 eV": 76, "0.75 eV": 45, "1 eV": 27, "1.25 eV": 26, "1.5 eV": 22, "2 eV": 14, "3 eV": 12, "5 eV": 6.7}, "plasmonic_quality_−ε1/ε2_at_633_nm": 0.15, "colour_CIELAB": {"L*": 75, "a*": 2, "b*": 2, "C*": 3}, "sunlight_absorbed_by_an_opaque_piece_percent": 43, "daylight_through_a_10_nm_film_percent": 32, "width_of_hyperbolic_range_eV": 0.0, "absorption_of_a_small_sphere_in_water_um2_per_um3": {"400 to 700 nm": 19, "700 to 1350 nm": 6.2}, "mean_interband_ε2_from_800_to_2500_nm": 35}, "ground_state": {"method": "r²SCAN", "program": "dft", "energy_above_hull_meV_per_atom": 28, "magnetic_order": "none"}, "notes_on_the_results": {"notes": ["The free electrons' plasma energy is 3.67 eV (4.0 along a, 3.1 along b and 3.9 along c). The plasmon is given for light polarised along a, where the crystal conducts best. That polarisation's ε₁ first rises through zero at 1.13 eV, but with an ε₂ of 27 that is too damped to count as a plasmon. The lowest zero that is sharp, or has little loss, is the plasmon at 16.75 eV.", "For light polarised along a, the ε₂ of the transitions between bands is already over 1 at 0.3 eV, the lowest energy that is looked at, so no onset is given. A clear window, in which it stays under 1 just above the plasmon, is looked for only where the plasmon lies under 5 eV.", "At 633 nm, by axis, ε is −7.4 + 15i along a, 1.7 + 16i along b and −0.70 + 12i along c. Depending on the polarisation, it reflects 61% along a, 49% along b and 46% along c, a contrast of 15 points.", "The absorption of a small sphere of it in water has no strong, clear peak between 0.5 and 5 eV, but rises to 59 μm² per μm³ by 5 eV. The sphere's plasmon needs ε₁ near −3.5 and a small ε₂.", "From 3.60 eV to 5.91 eV, ε₁ is negative for one polarisation and positive for another, and that is the widest of several such stretches. But to count as hyperbolic it has to be larger in size than ε₂ in both, and no such range is 0.05 eV wide. Within that stretch it comes nearest at 4.58 eV, where ε is 0.99 + 7.1i along a, −1.7 + 7.8i along b and 1.3 + 6.1i along c."]}, "run_times": {"this_property": ["r²SCAN single point with independent-particle optics (16 atoms, 252 k-points, 126-point k-mesh for the optics, 232 bands, k·p interpolation between the k-points): 5.0 min on 4 vCPUs (Intel Xeon)."]}}